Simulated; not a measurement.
{"material": "amorphous Si₈₁B₁₉ oxynitride with 31% N", "family": "silicate glasses and oxynitrides", "design": {"base": "Si", "second": "B", "second_percent": 19, "third": null, "third_percent": 0, "fourth": null, "fourth_percent": 0, "nitrogen": 31}, "nominal_atomic_percent": {"B": 7.17, "N": 19.3, "O": 42.96, "Si": 30.57}, "method": "One cell of this glass, which learned potentials quenched from the melt and DFT then relaxed. One cell's values scatter about the glass's. Springs kept the hot anions from pairing. So fast a quench leaves more disorder than a real glass has, and the composition may really crystallise or unmix. VASP then calculated the cells in r²SCAN+rVV10 at one k-point, without spin. A cell counts as relaxed if no force is over 0.15 eV/Å. A learned potential proposes how the ions follow a strain or a field, and directions in which it slides are pinned. That can leave one cell's modulus a fifth too high. The moduli are Voigt's averages, an upper bound. Neighbours are counted within 1.32 times the cation's usual distance to its three nearest anions, and their means are over the cations. The mean bond length averages each kind of bond's median. The formation energy is from the elements' crystals and molecules, whose runs had their own cutoff and k-meshes, with no correction. The electrons' responses are plain r²SCAN's. The spectrum is of independent electrons on a finer mesh, with the empty bands raised by HSE06's shift. Tauc's line is fitted where α is 30,000 to 200,000 per cm, and no gap is given where it ends well below the cells' lowest transitions. The index is at 633 nm, from ε∞ in a finite field, with that spectrum's dispersion.", "check_against_measurements": {"summary": "Against measurements on dense films and bulk glasses of oxides and oxynitrides, this method's mean error, and its root-mean-square error in a change, were: density 1% low and 5% (45 cases); Young's modulus 18% low and 21% (29 cases); index 1% high and 3% (34 cases); dielectric constant κ 3% low and 37% (76 cases); Tauc gap 13% low and 23% (31 cases, and 1 with no value). Over amorphous materials of all sorts, they were 1% high and 2% for 50 bond lengths, and 1% high and 13% for 53 coordination numbers. No formation energy or thermal conductivity was compared.", "properties": {"density": {"bar": "met", "least_change_taken_as_resolved": "12%"}, "Young's modulus": {"bar": "missed, with an error in a change of 21% (23% among films), against a bar of 11% and 64% for predicting no change", "least_change_taken_as_resolved": "26%"}, "refractive index": {"bar": "missed, with an error in a change of 4.1% among films, against a bar of 3.5% and 19% for predicting no change", "least_change_taken_as_resolved": "7%"}, "dielectric constant κ": {"bar": "missed, with an error in a change of 37% (45% among films), against a bar of 15% and 90% for predicting no change", "least_change_taken_as_resolved": "45%"}, "Tauc gap": {"bar": "missed, with an error in a change of 23%, against a bar of 9% and 39% for predicting no change", "least_change_taken_as_resolved": "26%"}, "mean bond length": {"bar": "missed, with an error in a change of 2.7% among films, against a bar of 2% and 22% for predicting no change", "least_change_taken_as_resolved": "4%"}, "mean coordination number": {"bar": "missed, with an error in a change of 13% (15% among films), against a bar of 10% and 69% for predicting no change", "least_change_taken_as_resolved": "17%"}}}, "caution": "Some of these results are doubtful; see the notes after them.", "atoms_in_the_cell": {"B": 7, "N": 19, "O": 42, "Si": 30}, "density_g_per_cm3": 2.441, "youngs_modulus_gpa": 89.856, "mean_coordination": 3.784, "mean_bond_length_angstrom": 1.633, "formation_energy_ev_per_atom": -2.182, "static_dielectric_constant": 4.712, "refractive_index": 1.628, "tauc_gap_ev": 6.342, "bulk_modulus_gpa": 60.157, "shear_modulus_gpa": 35.912, "electronic_dielectric_constant": 2.609, "hse06_gap_between_levels_at_gamma_ev": 5.011, "failures": [], "structure_from_the_learned_potential": {"cubic_cell_side_angstrom": 10.822, "positions_angstrom": {"B": [[8.346, 8.487, 8.661], [3.833, 7.681, 5.726], [4.318, 3.615, 7.277], [0.811, 5.028, 10.061], [3.673, 5.336, 5.784], [8.412, 10.118, 10.557], [9.334, 1.778, 5.328]], "N": [[4.092, 6.419, 4.937], [2.993, 5.857, 2.264], [9.715, 8.629, 5.178], [8.542, 2.02, 2.273], [8.521, 3.487, 10.569], [4.367, 6.431, 10.452], [0.422, 3.901, 9.239], [8.582, 2.812, 5.167], [5.26, 1.006, 1.335], [2.69, 1.62, 4.732], [7.028, 8.654, 7.992], [1.249, 10.05, 4.564], [1.748, 1.498, 2.376], [2.91, 8.136, 0.691], [5.143, 9.188, 0.848], [2.446, 8.031, 6.047], [10.071, 0.669, 5.574], [8.033, 4.398, 2.793], [4.377, 2.185, 7.106]], "O": [[7.342, 10.355, 2.271], [5.376, 6.441, 7.981], [0.559, 9.899, 7.205], [1.932, 5.494, 10.563], [4.349, 8.063, 3.104], [1.849, 2.073, 7.571], [4.857, 8.35, 6.346], [6.306, 3.325, 1.172], [4.027, 3.082, 2.749], [7.673, 7.363, 3.453], [0.149, 5.397, 1.993], [9.788, 10.525, 3.122], [9.294, 10.748, 0.568], [6.742, 2.45, 8.473], [4.487, 4.316, 6.113], [8.766, 9.033, 9.832], [2.917, 0.095, 0.229], [7.11, 10.563, 10.518], [8.399, 6.327, 1.248], [0.148, 6.552, 6.606], [7.221, 9.377, 5.347], [8.585, 4.444, 8.351], [5.778, 5.891, 2.616], [8.692, 10.459, 7.471], [9.36, 7.816, 8.036], [2.982, 10.672, 6.636], [2.404, 5.356, 6.31], [6.169, 0.262, 7.091], [0.917, 1.594, 10.316], [1.125, 6.461, 4.195], [1.68, 3.994, 3.646], [6.323, 4.771, 9.717], [10.325, 1.451, 8.232], [4.885, 0.874, 9.4], [8.24, 6.84, 5.9], [4.495, 8.713, 8.974], [3.265, 10.226, 2.841], [10.342, 5.679, 10.37], [6.308, 2.378, 3.65], [4.142, 4.228, 8.498], [3.252, 2.452, 0.2], [10.643, 7.95, 1.285]], "Si": [[2.958, 6.418, 0.639], [0.806, 2.255, 8.819], [5.449, 2.451, 2.266], [7.438, 5.991, 2.567], [4.204, 1.116, 0.0], [2.185, 0.312, 3.621], [8.086, 8.08, 4.813], [9.639, 7.436, 6.499], [3.774, 9.006, 1.923], [2.581, 2.696, 3.375], [10.178, 0.205, 7.218], [5.459, 8.042, 7.834], [7.874, 2.911, 3.676], [7.391, 3.698, 9.236], [4.336, 8.204, 10.5], [1.505, 6.603, 5.749], [6.24, 10.453, 1.078], [10.369, 10.079, 4.535], [8.766, 0.347, 2.056], [5.563, 1.412, 8.037], [7.957, 3.358, 1.345], [4.972, 5.46, 9.203], [2.011, 1.413, 0.668], [7.264, 9.934, 6.888], [9.626, 4.336, 9.594], [2.959, 1.476, 6.457], [10.049, 6.552, 1.178], [4.366, 6.461, 3.231], [1.447, 5.459, 2.97], [1.834, 9.633, 6.157]]}}, "structure_relaxed_by_dft": {"cubic_cell_side_angstrom": 10.808, "positions_angstrom": {"B": [[8.319, 8.458, 8.656], [3.825, 7.678, 5.713], [4.315, 3.592, 7.274], [0.829, 5.02, 10.036], [3.675, 5.32, 5.777], [8.413, 10.1, 10.55], [9.34, 1.777, 5.334]], "N": [[4.099, 6.408, 4.939], [2.998, 5.843, 2.27], [9.701, 8.61, 5.184], [8.541, 2.028, 2.268], [8.513, 3.5, 10.546], [4.362, 6.424, 10.431], [0.434, 3.897, 9.216], [8.591, 2.808, 5.159], [5.252, 1.014, 1.344], [2.671, 1.62, 4.73], [7.007, 8.629, 7.975], [1.254, 10.025, 4.57], [1.725, 1.492, 2.381], [2.915, 8.118, 0.7], [5.137, 9.192, 0.847], [2.436, 8.004, 6.059], [10.08, 0.668, 5.583], [8.03, 4.402, 2.779], [4.369, 2.163, 7.109]], "O": [[7.343, 10.343, 2.269], [5.321, 6.434, 7.934], [0.558, 9.876, 7.204], [1.938, 5.482, 10.56], [4.336, 8.056, 3.114], [1.842, 2.056, 7.56], [4.845, 8.364, 6.323], [6.29, 3.329, 1.157], [4.007, 3.085, 2.748], [7.683, 7.367, 3.429], [0.156, 5.418, 1.973], [9.773, 10.516, 3.138], [9.302, 10.735, 0.57], [6.729, 2.459, 8.461], [4.474, 4.292, 6.11], [8.739, 8.998, 9.834], [2.905, 0.09, 0.24], [7.117, 10.573, 10.508], [8.393, 6.323, 1.218], [0.129, 6.511, 6.601], [7.214, 9.373, 5.329], [8.601, 4.435, 8.315], [5.78, 5.907, 2.589], [8.685, 10.424, 7.472], [9.33, 7.772, 8.036], [2.997, 10.646, 6.625], [2.399, 5.342, 6.303], [6.164, 0.258, 7.092], [0.899, 1.59, 10.31], [1.116, 6.464, 4.189], [1.659, 3.993, 3.64], [6.351, 4.816, 9.67], [10.298, 1.451, 8.231], [4.885, 0.861, 9.406], [8.211, 6.821, 5.878], [4.475, 8.703, 8.959], [3.275, 10.227, 2.849], [10.331, 5.683, 10.342], [6.301, 2.394, 3.652], [4.15, 4.203, 8.5], [3.229, 2.451, 0.204], [10.623, 7.969, 1.237]], "Si": [[2.968, 6.4, 0.646], [0.804, 2.244, 8.809], [5.434, 2.459, 2.268], [7.438, 5.995, 2.546], [4.193, 1.118, 0.012], [2.178, 0.307, 3.625], [8.078, 8.073, 4.801], [9.614, 7.406, 6.495], [3.769, 9.0, 1.928], [2.56, 2.693, 3.378], [10.166, 0.196, 7.223], [5.435, 8.035, 7.81], [7.874, 2.921, 3.68], [7.389, 3.708, 9.208], [4.333, 8.198, 10.489], [1.49, 6.584, 5.748], [6.237, 10.45, 1.079], [10.365, 10.062, 4.546], [8.766, 0.352, 2.057], [5.554, 1.403, 8.039], [7.944, 3.361, 1.338], [4.965, 5.458, 9.177], [1.99, 1.401, 0.676], [7.253, 9.915, 6.881], [9.627, 4.335, 9.571], [2.961, 1.464, 6.448], [10.042, 6.561, 1.144], [4.368, 6.449, 3.235], [1.446, 5.463, 2.966], [1.839, 9.609, 6.164]]}}, "notes_on_the_results": {"known_limit": "Over the 6 cells of amorphous Si₈₁B₁₉ oxynitride with 31% N, 9 of the 42 B atoms have only two neighbours. The learned potential's fast quench often leaves such atoms, so boron's coordination here, and the properties that depend on it, needn't be a real glass's."}, "run_times": ["melt and quench on the learned potential PET-MAD-S 1.6 (with VASP's single points, to correct its pressure), 6 runs (98 to 101 atoms): 2,831 to 6,245 s each on 4 vCPUs (AMD EPYC, Intel Xeon).", "r²SCAN+rVV10 relaxation in VASP, 6 runs (98 to 101 atoms): 183 to 441 s each on 16 vCPUs (AMD EPYC, Intel Xeon).", "r²SCAN response to a field in VASP, 4 runs (98 atoms): 1,190 to 1,614 s each on 16 vCPUs (AMD EPYC).", "r²SCAN+rVV10 force constants in VASP, 4 runs (98 atoms): 482 to 572 s each on 16 vCPUs (AMD EPYC, Intel Xeon).", "r²SCAN+rVV10 elastic constants in VASP, 6 runs (98 to 101 atoms): 541 to 1,002 s each on 16 vCPUs (AMD EPYC, Intel Xeon).", "HSE06 levels in VASP, 4 runs (98 atoms): 89 to 134 s each on 16 vCPUs (AMD EPYC, Intel Xeon).", "r²SCAN optical spectrum in VASP, 4 runs (98 atoms): 289 to 363 s each on 16 vCPUs (Intel Xeon).", "r²SCAN response to a field in VASP (again, by damped steps, as the Born charges had missed their sum rule) (98 atoms): 1,971 s on 16 vCPUs (Intel Xeon)."]}